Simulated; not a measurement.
{"formula": "Sr4V2O4(Se2O5)(SeO3)4", "space_group": "Fdd2", "property": "relaxed structure and ground state", "method": {"name": "r²SCAN+D4", "program": "dft", "in_general": "The crystal is relaxed with density functional theory in a plane-wave PAW code, using r²SCAN+D4, with spin. That is r²SCAN, a meta-GGA functional, with the D4 correction for dispersion forces. DFT starts from a learned potential's guess (PET-MAD or PET-OMat) where that lies near the starting structure, and from the starting structure too where the guess goes far. A few collinear magnetic orders are tried wherever a moment survives, and the relaxation keeps the starting symmetry unless such an order lowers it. All this is at 0 K, for perfectly ordered crystals, without zero-point energy, spin–orbit coupling or a Hubbard U. D4 adds an attraction between pairs of atoms, whose strength goes by their elements, their numbers of neighbours and their estimated charges, and a term for triples. For many elements the pairs' strength can change abruptly with the number of neighbours, which put steps of up to 40 meV per atom in the energies of their measured crystals as we scaled the cells. Such steps turned up with Be, Na, Mg, K, Ca, Cr, Mn, Fe, Co, Ni, Rb, Sr, Tc, Ru, Pd, In, Sn, Cs, Ba, Eu, Re, Os, Tl and Pb, though seldom with some of them. Smaller ones, of up to about 7 meV per atom, also turned up with some of the other elements, most often Mo and W."}, "notes": ["The dispersion term of r²SCAN+D4 can change abruptly with an atom's number of neighbours. As we scaled measured crystals' cells, this put steps of up to 14 meV per atom in the energies of some with Sr. We didn't check this crystal or its elements' references for such a step. One could make its cell and energy wrong."], "structure": {"cell": {"a": 12.126, "b": 25.05, "c": 12.761}, "sites": [["Sr", "16b", 0.1088, 0.2148, 0], ["Sr", "16b", 0.1212, 0.3793, 0.9788], ["V", "16b", 0.1075, 0.1304, 0.2559], ["Se", "16b", 0.0994, 0.0607, 0.9603], ["Se", "16b", 0.1086, 0.451, 0.7246], ["Se", "16b", 0.1218, 0.026, 0.5046], ["O", "8a", 0, 0, 0.4373], ["O", "16b", 0.0165, 0.4247, 0.5334], ["O", "16b", 0.0322, 0.4065, 0.7982], ["O", "16b", 0.04, 0.2139, 0.5594], ["O", "16b", 0.0483, 0.0523, 0.8372], ["O", "16b", 0.0579, 0.1658, 0.1599], ["O", "16b", 0.0647, 0.0532, 0.6118], ["O", "16b", 0.0688, 0.1552, 0.3994], ["O", "16b", 0.0747, 0.2197, 0.8022], ["O", "16b", 0.0791, 0.3281, 0.4585], ["O", "16b", 0.0868, 0.3702, 0.1926]], "relaxed_in": "r²SCAN+D4", "starting_structure": "a measured one from the Crystallography Open Database", "before_relaxation": {"space_group": "Fdd2", "cell": {"a": 12.158, "b": 25.161, "c": 12.859}, "sites": [["Sr", "16b", 0.1094, 0.2143, 0], ["Sr", "16b", 0.1212, 0.3794, 0.9769], ["V", "16b", 0.1055, 0.1305, 0.2555], ["Se", "16b", 0.098, 0.061, 0.9578], ["Se", "16b", 0.1099, 0.4502, 0.7235], ["Se", "16b", 0.1206, 0.0255, 0.5062], ["O", "8a", 0, 0, 0.4412], ["O", "16b", 0.0166, 0.4251, 0.53], ["O", "16b", 0.0352, 0.4066, 0.7971], ["O", "16b", 0.0388, 0.2139, 0.5562], ["O", "16b", 0.0476, 0.0522, 0.8357], ["O", "16b", 0.0553, 0.1654, 0.1604], ["O", "16b", 0.0653, 0.0527, 0.6126], ["O", "16b", 0.0691, 0.1548, 0.3994], ["O", "16b", 0.0763, 0.2198, 0.8026], ["O", "16b", 0.0809, 0.3288, 0.4579], ["O", "16b", 0.0894, 0.3703, 0.1901]]}}, "values": {"volume_Å3_per_atom": 14.68, "density_g_per_cm3": 4.33, "formation_energy_eV_per_atom": -1.959, "band_gap_eV": 2.98, "least_direct_gap_eV": 2.98, "magnetic_order": "none"}, "measured": ["Measured at an unlisted temperature: a = 12.158 Å, b = 25.161 Å and c = 12.859 Å (Yeon et al., Inorganic Chemistry, 2011; COD 4327890). The relaxed volume is 1.5% smaller. In the measured cell, the relaxed fractional coordinates put every atom within 0.06 Å of its measured place."], "notes_on_the_results": {"notes": ["Relaxed Sr₄V₂O₄(Se₂O₅)(SeO₃)₄: space group Fdd2, 66 atoms in the primitive cell, 14.68 Å³ per atom, 4.33 g/cm³", "Neighbours: Sr1 has 9 O at 2.46 to 3.09 Å. Sr2 has 10 O (7 at 2.54 to 2.77 and 3 at 3.21 to 3.29 Å) [1 more O at 3.40 Å]. V has 5 O (2 at 1.63 and 3 at 1.92 to 2.00 Å, the nearest two 109° apart). Se1, Se2 and Se3 have 3 O at 1.67 to 1.83 Å [SeO₃ trigonal pyramid]. O1 has 2 Se at 1.83 Å (124° apart). O2 has 1 Se at 1.73 Å and 1 V at 1.92 Å (Se–O–V 132°). O3 and O8 have 1 Se at 1.73 to 1.74 Å, 1 V at 1.99 to 2.00 Å (Se–O–V 127°) and 1 Sr at 2.63 to 2.66 Å. O4 has 1 Se at 1.67 Å and 3 Sr (1 at 2.65 and 2 at 3.21 Å). O5 and O11 have 1 Se at 1.70 Å and 3 Sr at 2.56 to 2.77 Å. O6 and O10 have 1 V at 1.63 Å and 1 Sr at 2.46 to 2.57 Å. O7 has 1 Se at 1.68 Å and 4 Sr (1 at 2.54 and 3 at 2.98 to 3.29 Å). O9 has 1 Se at 1.67 Å and 2 Sr at 2.54 and 2.56 Å. The shortest Sr–Se distance is 3.44 Å, Sr–Sr 3.85 Å and Sr–V 3.87 Å.", "DFT ends in this structure both from the starting structure and from a learned potential's guess.", "Formation energy: −1.959 eV per atom, from fcc Sr (space group Fm-3m, ferromagnetic in r²SCAN+D4, unlike the real metal; the moments lower it by about 8 meV per atom), bcc V (space group Im-3m), trigonal Se (space group P3_121) and O₂ molecules.", "Magnetism: no moments survive from a start with parallel spins.", "Band gap (r²SCAN+D4): 2.98 eV, direct, at Γ. The conduction bands are as low at the zone-boundary point k = (0.5, 0.5, 0.5), to within 0.01 eV. Here k is in the reciprocal axes of the conventional cell."]}, "run_times": {"this_calculation": ["The learned potential PET-OMat, first guess at the structure, which DFT may not use (66 atoms): 19 s on 4 vCPUs (AMD EPYC).", "r²SCAN+D4 single point, 3 runs (66 atoms): from 35 s (9 k-points, spin-polarised) to 64 s (45 k-points) on 16 vCPUs, summing to 2.4 min.", "r²SCAN+D4 relaxation, 2 runs (66 atoms, 9 k-points): 39 s (8 steps) and 76 s (9 steps) on 16 vCPUs.", "r²SCAN+D4 single point with band energies, 2 runs (66 atoms, 9 k-points): 48 s (bands at 26 k-points) and 1.7 min (bands at 42 k-points) on 16 vCPUs.", "Together these used 1.8 vCPU-hours."]}}